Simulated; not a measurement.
{"formula": "BiGeF5", "space_group": "P1", "property": "surface energy and band edges", "of": {"face": "(0 1 0)", "terminations": ["half a plane of F, with Ge at 0.51 Å beneath it as cut", "half a plane of F, with F at 0.23 Å and Bi at 1.11 Å beneath it as cut"]}, "method": {"name": "r²SCAN on a slab", "program": "dft"}, "notes": ["The cut leaves half of one plane on each side, and a face that ends in a whole plane can have very different values.", "The cut breaks 5.9 Bi–F (2.26 to 2.47 Å) and 3.0 Ge–F (1.95 Å) bonds per nm², for the two new faces together.", "The slab's two sides differ, so its energy and stress are their means, and any pair of numbers is in the order of the terminations.", "The slab is bare and stoichiometric. A learned potential (PET-OMat) chose its cut.", "The values leave out spin–orbit coupling.", "The remaining notes are on the crystal's structure and ground state.", "Without spin–orbit coupling, the gap in r²SCAN of a compound of Pb, Bi or Po can be far wider than the real one, as it is in PbTe and Bi₂Te₃.", "With spin–orbit coupling a gap in r²SCAN is usually too narrow, so it needn't be nearer the real one than the gap without."], "caution": "Some of these results are doubtful; see the notes after them.", "values": {"mean_surface_energy_J_per_m2": null, "ionisation_energy_eV": null, "electron_affinity_eV": null}, "structure": {"cell": {"a": 4.938, "b": 6.8, "c": 7.163, "alpha": 97.31, "beta": 107.9, "gamma": 93.8}, "sites": [["Bi", "1a", 0, 0, 0], ["Bi", "1a", 0.4874, 0.4942, 0.0231], ["Ge", "1a", 0.1819, 0.736, 0.4634], ["Ge", "1a", 0.7424, 0.2378, 0.561], ["F", "1a", 0.0941, 0.2777, 0.7887], ["F", "1a", 0.1046, 0.9684, 0.3376], ["F", "1a", 0.0682, 0.8384, 0.6738], ["F", "1a", 0.1177, 0.6597, 0.0518], ["F", "1a", 0.3078, 0.3032, 0.1862], ["F", "1a", 0.5937, 0.4268, 0.6988], ["F", "1a", 0.6308, 0.0429, 0.6954], ["F", "1a", 0.6102, 0.8367, 0.9966], ["F", "1a", 0.7506, 0.2293, 0.0717], ["F", "1a", 0.7841, 0.6256, 0.3326]], "relaxed_in": "r²SCAN", "starting_structure": "a calculated one from the Alexandria database", "slab": {"atoms": 84, "thickness_A": 20.1, "surface_cell": {"a": 4.94, "b": 13.64, "gamma": 92.3}}}, "ground_state": {"method": "r²SCAN", "program": "dft", "energy_above_hull_meV_per_atom": 47, "magnetic_order": "none"}, "notes_on_the_results": {"notes": ["As cut, the slab has an electric field inside, from a polar cut or from charge that passes between its sides, and it wasn't relaxed. Another termination of this face needn't have one. Such a field tilts a slab's levels, and makes its energy depend on its thickness. So its figures are unreliable, and none is given as a value.", "The remaining notes are on the crystal's structure and ground state.", "The crystal's relaxation moved far from the starting structure."], "on_the_method": {"known_error": "None applies, since it gives no value."}}, "run_times": {"this_property": ["The learned potential PET-OMat, first guess at the structure, which DFT may not use (14 atoms): 7 s on 4 vCPUs (AMD EPYC).", "The learned potential PET-OMat, screening and relaxations of candidate slabs, 6 runs (at most 128 atoms): from 2.4 min (1 face) to 9.9 min (14 faces) on 16 vCPUs, summing to 25 min.", "r²SCAN single point, 28 runs: from 11 s (28 atoms, 45 k-points) to 14 min (168 atoms, 28 k-points, cell with vacuum) on 16 vCPUs, summing to 62 min.", "r²SCAN single point, 6 runs (14 atoms): from 15 s (48 k-points) to 26 s (75 k-points) on 4 vCPUs, summing to 2.0 min.", "r²SCAN single point with band energies, 2 runs (14 atoms, bands at 1 k-point): 10 s (24 k-points) and 13 s (40 k-points) on 4 vCPUs (Intel Xeon).", "HSE06 single point with band energies (14 atoms, 24 k-points, bands at 3 k-points): 15 s on 16 vCPUs (AMD EPYC).", "Together these used 23 vCPU-hours.", "These runs were for 9 cuts of its faces together."]}}